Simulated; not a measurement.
{"formula": "Cs2CePa2Se6", "space_group": "C2/m", "property": "relaxed structure and formation energy", "method": {"name": "r²SCAN+rVV10", "program": "dft", "known_error": "On compounds of Pa to Cm in our tests, with or without rVV10, it missed over 50 measured formation enthalpies by 0.07 to 0.08 eV per atom and 147 volumes by 2.2% on average. Its competing phases and elements may have used any of our builds. Put on one zero, their energies agreed within 0.13 meV per atom in nine of ten, but about one magnetic run in fifty ended in another state."}, "notes": ["A learned potential took the relaxation's first steps, and DFT finished it. No distortion of lower symmetry was looked for, except any that an order of spins or orbitals brings, so the crystal may be unstable against one.", "The values with spin–orbit coupling rest on a further run, with no atom moved and the spins started along c. All the others leave it out. With Pa to Cm we haven't tested the coupling's effect on the formation energy against measurement, and it can differ much between functionals and between programs.", "The hull is built from a list of measured and predicted phases of these elements, in the same method. Most of those were relaxed by a learned potential and then loosely by DFT, which in a few left the potential's cell as it was.", "In our tests the cohesive energies of Th to Cm missed by up to 1 eV per atom.", "The states at the Fermi level are averaged over about 0.1 eV.", "A label such as Se1 counts that element's sites, in the structure's order.", "The formation energy is relative to bcc Cs, fcc Ce, tetragonal Pa and trigonal Se.", "Our list of phases has no other structure of this formula, so none was compared.", "Few compounds of Pa have been made, so a missing competing phase is likelier than usual.", "r²SCAN leaves the 4f electron of trivalent Ce at the Fermi level, which can make an insulator a metal. A partly filled 4f shell has several states in r²SCAN, and a calculation can end in one that is up to 0.1 eV per atom above the lowest.", "A partly filled 5f shell has several states in r²SCAN, and a calculation can end in one that is up to 0.1 eV per atom above the lowest, with another gap and another ranking of the magnetic orders.", "The moments on protactinium are the spins alone, without the orbital moment, which opposes the spin and is usually as large or larger. The real moments on protactinium, and their order, may be quite different, or they may vanish.", "Protactinium has no stable isotope, so this crystal is radioactive.", "r²SCAN puts the filled 5f levels of protactinium too high and the empty ones too low, which can close a gap, and then makes its magnetic order unreliable.", "r²SCAN+rVV10 can give a metal moments that are too large, or that the real one lacks, and can choose the wrong order.", "The moment on Ce is the spin alone, without the orbital moment, which opposes the spin and is usually larger."], "caution": "Some of these results are doubtful; see the notes after them.", "values": {"formation_energy_eV_per_atom": -1.74, "energy_above_hull_meV_per_atom": 39, "cohesive_energy_eV_per_atom": 5.0, "band_gap_eV": 0.0, "states_at_fermi_level_per_eV_per_atom": 0.38, "unenhanced_sommerfeld_coefficient_mJ_per_K2_per_mol_of_atoms": 0.9, "density_g_per_cm3": 5.53, "volume_Å3_per_atom": 36.61, "magnetic_order": "ferromagnetic", "kind_of_order_is_decided_in_this_method": false, "net_moment_μB_per_formula_unit": 4.0, "formation_energy_with_spin_orbit_eV_per_atom": -1.735, "band_gap_with_spin_orbit_eV": 0.0, "states_at_fermi_level_with_spin_orbit_per_eV_per_atom": 0.51, "dimensions_of_bonding": 3, "is_polar": false, "nearest_neighbours_Å": {"Pa–Se": 2.9, "Ce–Se": 2.99, "Cs–Se": 3.6}, "neighbours": {"Cs": "6 Se (2 at 3.60, 2 at 3.62 and 2 at 3.63 Å)", "Ce": "6 Se (4 at 2.99 and 2 at 3.00 Å) [CeSe₆ octahedron, angles 85 to 95°]", "Pa": "6 Se (2 at 2.90, 2 at 2.91 and 2 at 2.92 Å) [PaSe₆ octahedron, angles 84 to 94°]", "Se1": "2 Pa at 2.90 Å, 1 Ce at 3.00 Å and 2 Cs at 3.62 Å", "Se2": "2 Pa at 2.91 and 2.92 Å, 1 Ce at 2.99 Å and 2 Cs at 3.60 and 3.63 Å"}, "lowest_mixture_of_other_formulas": [{"formula": "Cs2Pa2Se5", "space_group": "Cmce", "share_of_atoms": 0.409, "formation_energy_eV_per_atom": -1.666, "structure_is_from": "Alexandria"}, {"formula": "CsCeSe2", "space_group": "R-3m", "share_of_atoms": 0.364, "formation_energy_eV_per_atom": -2.023, "structure_is_by_analogy": true}, {"formula": "Pa2Se3", "space_group": "Pnma", "share_of_atoms": 0.227, "formation_energy_eV_per_atom": -1.588, "structure_is_by_analogy": true}], "energy_above_that_mixture_meV_per_atom": 39}, "structure": {"cell": {"a": 7.414, "b": 12.798, "c": 8.817, "beta": 105.7}, "sites": [["Cs", "4g", 0, 0.1658, 0], ["Ce", "2c", 0, 0, 0.5], ["Pa", "4h", 0, 0.3368, 0.5], ["Se", "4i", 0.2786, 0, 0.3087], ["Se", "8j", 0.2303, 0.1724, 0.6859]], "relaxed_in": "r²SCAN+rVV10", "before_relaxation": {"source": "a calculated one from the Alexandria database", "space_group": "C2/m", "cell": {"a": 7.333, "b": 12.743, "c": 8.977, "beta": 105.38}, "sites": [["Cs", "4g", 0, 0.1647, 0], ["Ce", "2c", 0, 0, 0.5], ["Pa", "4h", 0, 0.3344, 0.5], ["Se", "4i", 0.2837, 0, 0.3129], ["Se", "8j", 0.2316, 0.1724, 0.6851]]}}, "notes_on_the_results": {"notes": ["Through its 6 Se, Ce shares edges with 6 Pa. Through its 6 Se, Pa shares edges with 3 Ce and 3 Pa. That count leaves out Cs.", "The magnetic order is undecided, since an order that lay near or below parallel spins in rougher runs has no final run on this structure."]}, "run_times": {"relaxation_and_ground_state": ["The learned potential PET-MAD, first guess at the structure, which DFT may not use (11 atoms): 12 s on 4 vCPUs (AMD EPYC).", "r²SCAN+rVV10 single point (11 atoms, 30 k-points, spin-polarised): 5.8 min on 4 vCPUs (Intel Xeon).", "r²SCAN+rVV10 single point, 14 runs (spin-polarised, light settings): from 80 s (11 atoms, 128 k-points) to 19 min (22 atoms, 72 k-points) on 16 vCPUs (Intel Xeon), summing to 96 min.", "r²SCAN+rVV10 relaxation, 3 runs (11 atoms, spin-polarised): from 6.4 min (245 k-points, 2 steps) to 12 min (100 k-points, 7 steps) on 16 vCPUs (Intel Xeon), summing to 28 min.", "r²SCAN+rVV10 relaxation (22 atoms, 50 k-points, spin-polarised, 2 steps): 13 min on 32 vCPUs (Intel Xeon).", "r²SCAN+rVV10 single point, 10 runs: from 6 s (11 atoms, 108 k-points, light settings) to 12 min (44 atoms, 48 k-points, spin-polarised, light settings) on 16 vCPUs, summing to 35 min.", "r²SCAN+rVV10 relaxation, 4 runs (44 atoms, spin-polarised): from 4.2 min (24 k-points, 2 steps) to 20 min (24 k-points, 8 steps) on 16 vCPUs (Intel Xeon), summing to 39 min.", "r²SCAN+rVV10 relaxation, with its SCF unconverged (22 atoms, 50 k-points, spin-polarised): 6.8 min on 16 vCPUs (Intel Xeon).", "r²SCAN+rVV10 relaxation, out of memory (44 atoms, 24 k-points, spin-polarised): 7 s on 32 vCPUs (Intel Xeon).", "r²SCAN+rVV10 single point, out of memory (44 atoms, 60 k-points, spin-polarised): 3 s on 32 vCPUs (Intel Xeon).", "r²SCAN+rVV10 single point with band energies, 3 runs (11 atoms, 245 k-points, spin-polarised): from 2.4 min (bands at 75 k-points) to 4.0 min (bands at 307 k-points) on 16 vCPUs (Intel Xeon), summing to 9.5 min.", "r²SCAN+rVV10 single point with density of states (11 atoms, 48 k-points, 384-point k-mesh for the density of states, spin-polarised): 90 s on 16 vCPUs (Intel Xeon).", "r²SCAN+rVV10+SOC single point with density of states (11 atoms, 48 k-points, 384-point k-mesh for the density of states): 5.2 min on 16 vCPUs (Intel Xeon).", "Together these used 66 vCPU-hours."]}}